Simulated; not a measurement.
{"formula": "Ba7AgGa5Se15", "space_group": "P31c", "property": "band gap", "method": {"name": "HSE06, without phonons or spin–orbit coupling, but for the values that name the coupling", "program": "dft", "known_error": "In our tests on 80 compounds of Cu or Ag, HSE06 missed the measured gap by 0.35 eV on average, and was usually too narrow."}, "values": {"band_gap_eV": 3.04, "gap_type": "direct", "valence_top_at": "Γ", "conduction_bottom_at": "Γ", "least_direct_gap_eV": 3.04, "band_gap_with_spin_orbit_eV": 2.92}, "structure": {"cell": {"a": 10.023, "c": 18.683}, "sites": [["Ag", "2b", "1/3", "2/3", -0.0012], ["Ba", "2a", 0, 0, 0.0348], ["Ba", "6c", 0.0263, 0.4244, 0.6487], ["Ba", "6c", 0.08, 0.7269, 0.84], ["Ga", "2a", 0, 0, 0.227], ["Ga", "2b", "1/3", "2/3", 0.2785], ["Ga", "6c", 0.1094, 0.4637, 0.4501], ["Se", "2a", 0, 0, 0.3566], ["Se", "2b", "1/3", "2/3", 0.1541], ["Se", "2b", "1/3", "2/3", 0.7491], ["Se", "6c", 0.0159, 0.7875, 0.675], ["Se", "6c", 0.1049, 0.4388, 0.3211], ["Se", "6c", 0.1189, 0.6899, 0.4984], ["Se", "6c", 0.1209, 0.375, 0.9927]], "relaxed_in": "r²SCAN+rVV10", "starting_structure": "a calculated one from the Materials Project"}, "ground_state": {"method": "r²SCAN+rVV10", "program": "dft", "energy_above_hull_meV_per_atom": 0, "band_gap_eV": 2.56, "magnetic_order": "none"}, "notes_on_the_results": {"notes": ["HSE06 with spin–orbit coupling wasn't run, since it would probably need more memory than a run is given here.", "The gap with spin–orbit coupling is HSE06's, less the 0.12 eV that the coupling takes from the gap in r²SCAN on this structure."]}, "run_times": {"this_property": ["HSE06 single point with band energies (56 atoms, 4 k-points, bands at 2 k-points): 2.8 min on 32 vCPUs (AMD EPYC).", "r²SCAN single point, 2 runs (56 atoms): 22 s (12 k-points) and 39 s (32 k-points) on 16 vCPUs (AMD EPYC).", "r²SCAN single point with band energies, 2 runs (56 atoms, 12 k-points): 28 s (bands at 3 k-points) and 78 s (bands at 18 k-points) on 16 vCPUs (AMD EPYC).", "r²SCAN+SOC single point with band energies (56 atoms, 12 k-points, with a search for the band edges over many further k-points): 23 min on 16 vCPUs (AMD EPYC).", "Together these used 8.3 vCPU-hours.", "Of these, the runs added for a study of the band edges with spin–orbit coupling (methods run: r²SCAN, r²SCAN+SOC) used 6.8 vCPU-hours.", "A calculation may also rest on runs that weren't added for it."]}}